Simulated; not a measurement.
{"formula": "Ba3Zr2S7", "space_group": "P4_2/mnm", "property": "a calculation that gave no result", "of": "relaxed structure and ground state", "method": {"name": "AM05", "program": "VASP 6.6.1", "in_general": "The crystal is relaxed with density functional theory in VASP, a plane-wave PAW code, using AM05, a GGA functional, with spin. DFT starts from a learned potential's guess (PET-MAD or PET-OMat) where that lies near the starting structure, and from the starting structure too where the guess goes far. A few collinear magnetic orders are tried wherever a moment survives, and the relaxation keeps the starting symmetry unless such an order lowers it. All this is at 0 K, for perfectly ordered crystals, without zero-point energy, spin–orbit coupling, a Hubbard U or long-range dispersion forces. VASP gives the energies, forces and stresses, and our own optimiser moves the atoms and the cell, with the stress corrected for the finite cutoff."}, "notes": ["Its times may leave out other runs that it had begun."], "structure": {"relaxed_in": null, "starting_structure": "a measured one from the Crystallography Open Database", "before_relaxation": {"space_group": "P4_2/mnm", "cell": {"a": 7.057, "c": 25.371}, "sites": [["Ba", "4f", 0.2462, 0.2462, 0], ["Ba", "8j", 0.2605, 0.2605, 0.1815], ["Zr", "8j", 0.2503, 0.2503, 0.4002], ["S", "4e", 0, 0, 0.1089], ["S", "4e", 0, 0, 0.4159], ["S", "4g", 0.2141, 0.7859, 0], ["S", "8h", 0, 0.5, 0.0955], ["S", "8j", 0.2218, 0.2218, 0.302]]}}, "notes_on_the_results": {"notes": ["The electrons did not reach self-consistency."]}, "run_times": {"this_calculation": ["The learned potential PET-MAD, first guess at the structure, which DFT may not use (48 atoms): 22 s on 4 vCPUs (AMD EPYC).", "VASP, AM05 single point (48 atoms, 9 k-points, spin-polarised, light settings): 41 min on 32 vCPUs (AMD EPYC).", "The learned potential PET-OMat, finite-difference Hessian to precondition DFT's relaxation (48 atoms): 13 s on 4 vCPUs (AMD EPYC).", "VASP, AM05 relaxation, with its SCF unconverged, 2 runs (48 atoms, 16 k-points): 16 to 31 min each on 32 vCPUs (AMD EPYC).", "VASP, check of an input that wasn't run, unfinished: 1 s on 32 vCPUs (AMD EPYC).", "Together these used 48 vCPU-hours."]}}